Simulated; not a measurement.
{"material": "amorphous W₇₆Ni₂₄", "nominal_atomic_percent": {"Ni": 24.0, "W": 76.0}, "how_its_cells_were_made": "The learned potential PET-MAD-S 1.6 cooled 6 melts of about 100 atoms (starting temperature 2700 to 2900 K) at 21 to 23 K/ps, with its pressure corrected to DFT's, to 45% of their starting temperature, and then to 300 K in a few ps. VASP, in r²SCAN at one k-point, without spin, then relaxed each glass's atoms and volume at 0 K. So fast a quench leaves more disorder than a real glass has, and the composition may really crystallise or unmix.", "cells": 5, "density": {"method": "The volume that VASP's r²SCAN gave after the learned potential's quench.", "known_error": "Against 31 measured amorphous metals it was 3% high on average, and its root-mean-square error in a change was 9%.", "g_per_cm3": 17.1}, "resistivity": {"method": "Calculated by the Kubo–Greenwood formula, in r²SCAN without spin, by our plane-wave PAW DFT code, at 500 eV on a shifted 3×3×3 mesh. The formula's delta function is broadened to a half-width of 0.1 eV at 1/e of its height. The cells' conductivities are averaged over the axes and then over the cells. The structure is VASP's relaxed one, with no thermal motion, so the temperature enters only by the Fermi function. Spin–orbit coupling, localisation beyond the cell, and a real sample's impurities, voids and surfaces are left out.", "known_error": "It narrowly missed our bar on 93 measured amorphous metals with under 40% of Mn, Fe and Co. It was about 10% low on average, and the root-mean-square error of the logarithm was 26% (32% among films), against 53% for one constant. By a split made afterwards, the 71 that are based on transition metals give 21% against 28%, with 83% of clearly different pairs in the right order, where our bar is 85%. All ten that measure over 300 µΩ cm came out at 0.4 to 0.7 of that. Only one of the 93 held nitrogen, and none was a boride or phosphide of an early transition metal.", "numerical_tests": "In tests on other cells, a 4×4×4 mesh moved seven resistivities by −2 to +7%. In PBEsol, 200 atoms moved three glasses' by about 1%, and raised a better conductor's by 19%. Our own sum on VASP's matrix elements agreed within 3% in three cells, in r²SCAN and PBEsol.", "cautions": ["Some of these results are doubtful; see the notes after them."], "at_300_k_microohm_cm": 141.0, "its_standard_error_over_the_cells": 1.0, "by_cell_microohm_cm": {"1": 143.0, "2": 143.0, "3": 140.0, "4": 143.0, "5": 137.0}, "at_other_broadenings_microohm_cm": {"0.05 eV": 151.0, "0.2 eV": 135.0, "0.4 eV": 131.0}, "notes_on_the_results": {"cautions": ["In cell 4, Bragg reflections are stronger than in most of our glasses, and such partial order can lower the resistivity.", "In cells 1, 2 and 4, the program found no broadening at which the conductivity is level at 300 K.", "Among the checked alloys that were calculated at 100 to 200 µΩ cm, one constant did as well as this method (22%), so a small difference from another such alloy may not be real."]}}, "thermal_conductivity": {"method": "The electrons' part is from the same Kubo–Greenwood sums, in r²SCAN without spin, by our plane-wave PAW DFT code. The vibrations' part is by the harmonic theory of Allen and Feldman, in r²SCAN without spin, by our plane-wave PAW DFT code. That relaxed the atoms of cells 1 and 2 again, and found the force constants by perturbation theory, at 500 eV and Γ with the levels smeared by 0.2 eV. They were interpolated to 4×4×4 wavevectors, and the theory's delta function was given a standard deviation of 0.48 meV. The structure is frozen at every temperature. Anharmonicity and the long free paths of sound waves are left out.", "known_error": "It failed our check on 17 totals from laboratories, with a root-mean-square error of the logarithm of 44%, against 42% for a guess from one resistivity for all. Without one paper's three Fe–Sn films, whose values are indirect, those are 27 and 39%. By a split made afterwards, the seven non-magnetic ones, all bulk glasses of Zr or Pd, give 9 and 15%, but are too few to judge by. The electrons' part has the resistivity's error. In five non-magnetic glasses the vibrations' part was 0.4 to 0.8 of what the measured total leaves after the Wiedemann–Franz law. Only room temperature was compared.", "total_at_300_k_w_per_m_k": 5.89, "electrons_part_at_300_k_w_per_m_k": 5.3, "their_lorenz_number_v2_per_k2": 2.49e-08, "vibrations_part_at_300_k_w_per_m_k": 0.59, "total_by_temperature_w_per_m_k": {"100 K": 2.2, "150 K": 3.14, "200 K": 4.06, "250 K": 4.98, "300 K": 5.89, "400 K": 7.73, "500 K": 9.58, "600 K": 11.4}}, "thermopower": {"method": "The same Kubo–Greenwood sums, in r²SCAN without spin, by our plane-wave PAW DFT code.", "known_error": "It isn't converged in the mesh or the broadening, and halving or doubling that flipped its sign in about a third of 270 alloys. In three papers' nine glasses, eight of them based on Ca or Ga, its sign was right, and its root-mean-square error was 4 µV/K, against 6 for guessing zero. It didn't follow their changes with composition.", "at_300_k_microvolt_per_k": 0.9, "its_standard_error_over_the_cells": 0.7, "at_other_broadenings_microvolt_per_k": {"0.05 eV": -1.6, "0.2 eV": 1.2}}, "density_of_states": {"method": "Our sums over the same levels, in r²SCAN without spin, by our plane-wave PAW DFT code, each broadened by exp(−x²/s²) with s = 0.15 eV, and counting both spins.", "known_error": "It wasn't checked against measurements. A measured Sommerfeld coefficient is larger than the bare one, by the electrons' coupling to vibrations and spins.", "at_the_fermi_level_per_ev_and_atom": 0.74, "bare_sommerfeld_coefficient_mj_per_k2_and_mole_of_atoms": 1.7, "by_depth_below_the_fermi_level_per_ev_and_atom": {"0.5 eV": 0.93, "1 eV": 1.09, "1.5 eV": 1.25, "2 eV": 1.35, "2.5 eV": 1.48, "3 eV": 1.62, "3.5 eV": 1.46, "4 eV": 0.92, "4.5 eV": 0.67, "5 eV": 0.8, "5.5 eV": 0.87, "6 eV": 0.4, "6.5 eV": 0.24, "7 eV": 0.11, "7.5 eV": 0.13, "8 eV": 0.09}}, "thermodynamics": {"method": "Our harmonic sums over the modes of cells 1 and 2, in r²SCAN without spin, by our plane-wave PAW DFT code, at constant volume and with no part for electrons or spins.", "known_error": "They weren't checked against measurements. They leave out anharmonicity, expansion, the glass transition and the configurational entropy.", "heat_capacity_j_per_g_k": {"100 K": 0.11, "150 K": 0.135, "200 K": 0.145, "250 K": 0.151, "300 K": 0.154, "400 K": 0.158, "500 K": 0.159, "600 K": 0.16}, "vibrational_entropy_at_300_k_j_per_k_and_mole_of_atoms": 36.4, "zero_point_energy_mev_per_atom": 28.0}, "notes_on_the_results": {"remarks": ["One melt gave no relaxation. The relaxation stalled."]}, "run_times": ["r²SCAN ground state and Kubo–Greenwood sums in our DFT code, 5 runs (100 atoms): 273 to 309 s each on 16 vCPUs (AMD EPYC).", "r²SCAN relaxation, perturbation theory and Allen–Feldman sums in our DFT code, 2 runs (100 atoms): 857 to 952 s each on 16 vCPUs (AMD EPYC)."]}